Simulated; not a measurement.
{"formula": "Rb6Cl5", "space_group": "C2/m", "property": "a calculation that gave no result", "of": {"calculation": "a search for hops in a learned potential", "settings": {"ion": "Cl", "by": "interstitial"}}, "method": {"name": "a search for hops in a learned potential, for the crystal as relaxed in r²SCAN+rVV10", "program": "UPET 0.3.1, and the DFT code"}, "notes": ["The remaining notes are on the crystal's structure and ground state.", "r²SCAN+rVV10 can choose the wrong magnetic order, or give one to a crystal that really has none."], "caution": "The crystal's structure or ground state is in some doubt; see the notes after the results.", "structure": {"cell": {"a": 8.063, "b": 13.963, "c": 8.063, "beta": 109.5}, "sites": [["Rb", "4i", 0.2481, 0, 0.7521], ["Rb", "8j", 0.2486, 0.1678, 0.2492], ["Cl", "2a", 0, 0, 0], ["Cl", "4g", 0, 0.3329, 0], ["Cl", "4h", 0, 0.1665, 0.5]], "relaxed_in": "r²SCAN+rVV10", "starting_structure": "a calculated one from the Alexandria database"}, "ground_state": {"method": "r²SCAN+rVV10", "program": "dft", "energy_above_hull_meV_per_atom": 36, "magnetic_order": "ferromagnetic", "kind_of_order_is_decided_in_this_method": false}, "notes_on_the_results": {"notes": ["No barrier is given for interstitial Cl in all three directions, since parts of the hops' paths, joined where the Cl rests on the way, seem to cross the crystal in all three directions at about 2.36 eV in the learned potential's smaller cell, against 2.44 by whole hops, and the search didn't follow that up. So DFT had no sound path to calculate. The search ran in the learned potential PET-OMat, in a supercell of 55 atoms that repeats every 13.2 Å, with the crystal's lattice held. The interstitial and its saddles were then relaxed again in a cell of 275 atoms (21.3 Å), whose energies are given. The potential has no notion of charge. The interstitial can rest in several forms. Form A is at (0.50, 0.00, 0.50), with 6 Rb at 3.28 Å and 12 Cl at 4.66 Å. Form B, which is 2.19 eV higher, is a pair of Cl atoms 3.33 Å apart that share one Cl1 site. Form C, which is 2.30 eV higher, is at (0.85, 0.17, 0.13), with 4 Rb at 2.92 to 2.97 Å and 4 Cl at 3.35 to 3.47 Å. Form D, which is 2.30 eV higher, is a pair of Cl atoms 3.44 Å apart that share one Cl2 site. Form E is 2.18 eV higher. Energies are counted from the interstitial's lowest form. The interstitial's lowest hops are one from form B to form B, in which 2 atoms move together, by 2.17 and 2.17 Å, with its saddle at 2.24 eV; one from form B to form B, in which 2 atoms move together, by 3.10 and 0.78 Å, at 2.25 eV; one from form B to form B, in which 4 atoms move, but not in step, by 3.60, 2.76, 0.95 and 0.95 Å, at 2.28 eV; one from form B to form B, in which 3 atoms move, but not in step, by 4.42, 0.95 and 0.95 Å, at 2.28 eV; one from form B to form B, in which 2 atoms move together, by 1.51 and 1.51 Å, at 2.30 eV. Of 40 candidate hops, 31 were followed to a saddle. The search dropped 3 of the 40 beforehand, for lying over about 5 eV halfway or for sliding to another resting place. As the potential relaxes them, without DFT, the hops that it followed to a saddle cross the crystal in all three directions at 2.38 eV, which is at best an upper limit. That figure doesn't count as a value. Every barrier, place, length and energy here, but the perfect crystal's, comes from structures that the learned potential relaxed and DFT didn't. Fixed settings of the search for hops, unless a run says otherwise: BFGS relaxes the defect's forms to 0.015 eV/Å or for 150 steps, whichever comes first. Each hop is first relaxed halfway along, in up to 5 of the roomiest ways past the atoms in between. Only hops that may bear on a barrier, and a few more, get a band, by one of those ways. Another way gets one only if its middle lies below that band's top, so a lower way can be missed. A band starts with 5 to 9 images between its ends, and has springs of 1 eV/Å² and the improved tangent. FIRE moves it to 0.3 eV/Å or for 25 steps, and then, with its top image climbing and looser limits for the others, to 0.04 eV/Å or for 80 steps. A band that passes a resting place is split there. A top image that hasn't settled is then moved on its own, by BFGS. A hop is given up if its ends relax to other places, if over 0.12 eV/Å is left on its top image, or if an atom jumps over 2.2 Å between images. In a larger cell BFGS relaxes each form and saddle to 0.01 eV/Å or for 110 steps, with a saddle kept from moving along its unstable mode, or along its band if none is found. It counts as lost there if its fastest atom's distance to one of its 4 nearest neighbours changes by over 0.3 Å. Any band still running 120 minutes into the search is stopped, and so is any relaxation at 180 minutes. Fixed settings of the denser bands in PET-OMat: up to 12 hops that still have no saddle, and may decide the easiest path or the barrier that was asked for, get such bands from two starts, and keep the lower. Those have 7 to 35 images between their ends, whatever number the run has set, and springs of 5 eV/Å². FIRE moves them whole for up to 250 steps, and only then do their top images climb, by BFGS. They are given up 220 minutes into the search, and in this potential the search's other two limits on time are 180 minutes longer than usual. In the supercell the potential has 2.36 eV for the saddle that limits its own easiest path, and on the same structures, with no atom moved, a second potential, MACE-MPA-0, has 2.25 eV.", "The remaining notes are on the crystal's structure and ground state.", "The magnetic order is undecided, since a rougher run with opposed spins, which are slight within the atomic spheres, ended near or below parallel spins and wasn't followed up.", "In r²SCAN+rVV10, a gap as narrow as this crystal's is often half the real one, or less."]}, "run_times": {"this_calculation": ["The learned potential PET-OMat, relaxations and nudged elastic bands for an interstitial's hops, then single points of the smaller cell in MACE-MPA-0 (56 atoms, at least 31 paths, minima and saddles relaxed again with 276 atoms): 1.8 h on 16 vCPUs (AMD EPYC)."]}}